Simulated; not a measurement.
{"formula": "Sn", "space_group": "Fd-3m", "property": "dilute substitutional solute", "of": {"solute": "Mn"}, "method": {"name": "r²SCAN supercell, relaxed in a fixed cell and corrected for its strain", "program": "dft", "known_error": "In pure non-magnetic metals, plain r²SCAN missed 22 measured heats of solution by 0.13 eV on average and up to 0.5, 32 changes of volume by 0.6 Å³ and up to 3.8, with transition metals' the worst, and 18 bindings with a vacancy by 0.07 eV and up to 0.2, and all three heats at saturation were 0.3 to 0.7 eV too high."}, "notes": ["One atom of Mn took the place of one of Sn in a supercell of 54 atoms that repeats every 13.9 Å, and the atoms were relaxed in the fixed cell.", "No site between the atoms was calculated. Each relaxation kept its starting symmetry, so a lower form with less would have been missed. Zero-point motion and the entropy of vibrations are left out.", "The values leave out spin–orbit coupling."], "caution": "Some of these results are doubtful; see the notes after them.", "structure": {"origin_choice": 2, "cell": {"a": 6.566}, "sites": [["Sn", "8a", 0.125, 0.125, 0.125]], "relaxed_in": "r²SCAN", "starting_structure": "a measured one from the Crystallography Open Database"}, "values": {"replaces": "Sn", "heat_of_solution_from_its_element_eV": 1.19, "heat_of_solution_at_saturation_eV": 1.29, "change_of_volume_Å3_per_solute_atom": -9.8, "solute_moment_μB": 4.1}, "ground_state": {"method": "r²SCAN", "program": "dft", "energy_above_hull_meV_per_atom": 0, "magnetic_order": "none"}, "notes_on_the_results": {"notes": ["Its heat of solution is 1.19 eV, counted from antiferromagnetic δ-Mn (space group Im-3m, lower in r²SCAN than its usual form). At saturation the heat is 1.29 eV, with a chemical potential, counted from the element at 0 K, of −0.10 eV for Mn, in equilibrium with solid Mn₃Sn₂ from the Materials Project. The higher that is, the less dissolves.", "Relaxing moves the nearest atoms: 4 Sn by 0.12 Å inwards on average. By the cell's stress and the host's bulk modulus, each atom of Mn would shrink the crystal by 9.8 Å³, or 28% of a mean atom's volume. The Mn has a moment of 4.14 μB. A real solute's may fluctuate or be screened, which this calculation can't show, and its size and heat depend on it.", "Only the neutral solute was calculated. The host's bands only touch or overlap slightly, so the real crystal may have a gap, and a charged solute may then cost less.", "The remaining notes are on the crystal's structure and ground state.", "The ground state's bands, in r²SCAN, touch or overlap only slightly, and that functional can close a real gap."]}, "run_times": {"this_property": ["Choice of a supercell: 7 s on 16 vCPUs (Intel Xeon).", "r²SCAN single point, 3 runs (2 atoms, 15×15×15 k-mesh): 4 to 6 s each on 4 vCPUs (AMD EPYC), summing to 15 s.", "r²SCAN single point, 2 runs (54 atoms, spin-polarised): 36 s (2×2×2 k-mesh) and 2.2 min (5×5×5 k-mesh) on 16 vCPUs (AMD EPYC).", "r²SCAN relaxation in a fixed cell, 3 runs (54 atoms, 2×2×2 k-mesh): from 19 s (4 steps) to 43 s (spin-polarised, 4 steps) on 16 vCPUs (AMD EPYC), summing to 85 s.", "Together these used 70 vCPU-minutes.", "Its runs, timed or not, include those on the perfect crystal, but not any shared ones behind its elements' energies and its competing phases."]}}